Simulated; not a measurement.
{"material": "amorphous HfO₂", "defect": "Sr in place of Hf", "method": "These results are calculated by density functional theory, in the hybrid HSE06 unless a key names another functional. The film is modelled by 6 periodic cells, with no surface, which were chosen from 12 for a low energy and a wide gap. First the learned potential PET-MAD-S 1.6 quenched them from the melt at about 70 K/ps, with springs to keep hot anions from pairing. r²SCAN then aged each by keeping whichever of over 100 local disturbances lowered it, and r²SCAN+rVV10 relaxed it to zero stress. Plain r²SCAN then relaxed its atoms once more. Each site is a random Hf atom of a cell. The film only relaxes about the defect, and isn't melted or annealed with it, so an impurity that was there during growth may be bonded otherwise. Our plane-wave PAW DFT code relaxed each charge at fixed volume and spin, first in r²SCAN (500 eV) from distorted starts and from the neighbouring charges' structures, and then in HSE06 (450 eV) from the best of those, and at some sites also from the bond that two holes make in the cell with nothing added, at Γ. Spin–orbit coupling and zero-point motion are left out. Charged cells have Kumagai and Oba's correction, and vertical levels that of Gake et al., both in our own code, with the film's dielectric constants from perturbation theory in r²SCAN, at Γ in one to three of its cells. A carrier that is trapped away from the defect gets a point charge of its own, even in a neutral cell. Where such a neutral has one pair and no spin, the defect's point charge is shifted by the dipole of the ions' moves. With a distant carrier the correction is rough, and can be off by more than the error stated below.", "known_error": "In our tests, mostly on vacancies, H and main-group guests in oxides and nitrides, a site's thermodynamic level in HSE06 moved by 0.05 eV in VASP at the same structures (root mean square), by 0.2 in a cell four times as large, and by 0.2 with 60% more starts, which moved a mean of six sites by 0.1. Most hardly moved, and a few by 1 eV or more. Those starts moved HSE06's vertical levels by 0.4 eV, and formation energies in both HSE06 and r²SCAN by 0.2, apart from two sites in Si₃N₄. Where we compared them, HSE06's gaps of such cells lay from about 1.5 eV under measured ones (SiO₂ and AlN) to about 1 over (Nb₂O₅), so whether a level near an edge is in a real film's gap isn't settled.", "check_against_measurements": "In HSE06, eleven vertical levels in amorphous oxides were 0.9 eV from measured absorption, photoemission and detrapping energies (root mean square), which misses our bar of 0.6, though an absorption also has the attraction that these leave out. The error in a change was 1.2 eV, against 2.1 for predicting none. HSE06's thermodynamic levels in two silicate glasses failed against redox potentials in melts: under 80% of pairs were in order, and changes were worse than predicting none. A melt compensates each charge and these cells don't, and the errors follow the defect's charge, by about 1 eV for each unit.", "definitions": "A level is the Fermi level at which two relaxed charges are equal in energy, whatever barrier lies between them. A vertical level keeps the atoms of its first charge, and has no attraction between electron and hole. Each method's edges are its own highest filled and lowest empty levels of the same cell with nothing added. They can be tail states, and they and the film's own traps can lie on the miscoordinated atoms that a fast quench leaves. U is the level at which a charge gains an electron less that at which it loses one. It is given only at sites where every carrier is on or beside the defect, and the spin on the Sr changes in both steps with no bond between anions made or broken, so its mean needn't be the difference of the mean levels. A carrier counts as spread if under about half of it lies in a sphere of 15 atoms' volume. So small a cell can't hold a shallow, hydrogen-like state. A state with no unpaired electron is spin-restricted. Each method has its own state of each charge, which is the lowest that it found before any correction, except that one with a spread carrier has to be 0.7 eV lower to count, and one with a carrier trapped elsewhere 0.5 eV. Charges that weren't tried can be lower, as the film itself can trap further carriers. A bond is any contact within 0.45 Å of the covalent radii's sum that no third atom bridges at over 80°. But two cations, or two anions, that have two N or O neighbours in common count as bonded only if they share a filled orbital near the gap. Formation energies have the Fermi level at the method's own valence edge, and exchange atoms with fcc Sr and hcp Hf. They leave out what the glass itself gained, where undoing the defect shows a gain. If the Sr held all the change, its formal valence would be the charge plus 4.", "charges_tried": ["0", "−1", "−2"], "sites": 6, "levels": [{"charges": "0/−1", "above_valence_edge_in_hse06_ev": null, "below_conduction_edge_in_hse06_ev": null, "above_valence_edge_by_site_in_hse06_ev": [2.21, null, 2.44, 1.63, null, 2.27], "above_valence_edge_where_all_carriers_are_on_or_beside_the_defect_in_hse06_ev": null, "above_valence_edge_in_r2scan_ev": null, "notes_on_hse06": ["At 3 of the 6 sites the spin changes on the atoms beside the Sr, and hardly on the Sr itself.", "At 2 of the 6 sites there is no value, as at charge 0 two holes may do better in the bond that they make in the cell with nothing added, which the search didn't settle.", "At 1 of the 6 sites a carrier lies mainly on the film's atoms beyond the defect's first neighbours at charge 0, in a trap that the film has anyway or that the defect made."]}, {"charges": "−1/−2", "above_valence_edge_in_hse06_ev": {"mean": 1.25, "standard_deviation": 0.23, "sites": 6}, "below_conduction_edge_in_hse06_ev": {"mean": 4.37, "standard_deviation": 0.25, "sites": 6}, "above_valence_edge_by_site_in_hse06_ev": [1.53, 1.31, 1.04, 0.92, 1.41, 1.26], "above_valence_edge_in_r2scan_ev": {"mean": 0.52, "standard_deviation": 0.25, "sites": 6}, "notes_on_hse06": ["At all 6 sites the spin changes on the atoms beside the Sr, and hardly on the Sr itself."]}, {"charges": "0/−2", "above_valence_edge_in_hse06_ev": null, "below_conduction_edge_in_hse06_ev": null, "above_valence_edge_by_site_in_hse06_ev": [1.87, null, 1.74, 1.27, null, 1.76], "above_valence_edge_where_all_carriers_are_on_or_beside_the_defect_in_hse06_ev": null, "above_valence_edge_in_r2scan_ev": null, "notes_on_hse06": ["At 2 of the 6 sites there is no value, as at charge 0 two holes may do better in the bond that they make in the cell with nothing added, which the search didn't settle.", "At 1 of the 6 sites a carrier lies mainly on the film's atoms beyond the defect's first neighbours at charge 0, in a trap that the film has anyway or that the defect made."]}], "vertical_levels": [{"from_charge": "−1", "to_charge": "−2", "above_valence_edge_in_hse06_ev": {"mean": 3.14, "standard_deviation": 0.28, "sites": 6}, "below_conduction_edge_in_hse06_ev": {"mean": 2.48, "standard_deviation": 0.29, "sites": 6}, "above_valence_edge_by_site_in_hse06_ev": [3.11, 3.23, 2.89, 2.91, 3.64, 3.06]}, {"from_charge": "−2", "to_charge": "−1", "above_valence_edge_in_hse06_ev": {"mean": 0.19, "sites": 1}, "below_conduction_edge_in_hse06_ev": {"mean": 5.44, "sites": 1}, "above_valence_edge_by_site_in_hse06_ev": [0.19, null, null, null, null, null], "notes_on_hse06": ["At 5 of the 6 sites there is no value, as a carrier lay away from the defect, the orbital nearest the gap wasn't the defect's, the changed state wasn't found on it, or a calculation failed. Any mean leaves such sites out."]}], "states_in_hse06": [{"charge": "0", "sites_by_where_its_carriers_lie": null, "sites_where_it_is_the_lowest_of_the_charges_tried_somewhere_in_the_gap": 4, "sites_where_the_lowest_charge_is_unknown_as_one_has_no_energy": 2, "sites_by_unpaired_electrons": null, "sites_with_a_new_bond_between_anions": null, "bonds_of_the_added_Sr": null, "formation_energy_in_r2scan_ev": null}, {"charge": "−1", "sites_by_where_its_carriers_lie": {"on or beside the defect": 6}, "sites_where_it_is_the_lowest_of_the_charges_tried_somewhere_in_the_gap": 0, "sites_where_the_lowest_charge_is_unknown_as_one_has_no_energy": 2, "sites_by_unpaired_electrons": {"1": 6}, "sites_by_element_with_most_spin": {"O": 6}, "spin_on_the_added_Sr_where_the_state_has_unpaired_electrons": {"mean": 0.0, "standard_deviation": 0.01, "sites": 6}, "bonds_of_the_added_Sr": {"O": {"mean_number": 7.2, "mean_length_angstrom": 2.48}}, "formation_energy_in_r2scan_ev": {"mean": 6.94, "standard_deviation": 0.63, "sites": 6}}, {"charge": "−2", "sites_where_it_is_the_lowest_of_the_charges_tried_somewhere_in_the_gap": 4, "sites_where_the_lowest_charge_is_unknown_as_one_has_no_energy": 2, "sites_by_unpaired_electrons": {"0": 6}, "bonds_of_the_added_Sr": {"O": {"mean_number": 7.5, "mean_length_angstrom": 2.51}}, "formation_energy_in_r2scan_ev": {"mean": 7.45, "standard_deviation": 0.75, "sites": 6}}], "film": {"cells": 6, "atoms_in_a_cell": {"Hf": 36, "O": 72}, "atoms_of_all_its_cells_by_number_of_bonds_in_r2scan": {"Hf": {"5": 4, "6": 77, "7": 113, "8": 20, "9": 2}, "O": {"2": 9, "3": 265, "4": 152, "5": 6}}, "density_in_r2scan_rvv10_g_per_cm3": 9.64, "static_dielectric_constant_in_r2scan": 19.14, "electronic_dielectric_constant_in_r2scan": 4.52, "gap_in_hse06_ev": 5.62, "gap_in_r2scan_ev": 4.49, "cells_found_to_trap_one_hole_stably_with_nothing_added_in_hse06": "6 of 6", "level_of_that_hole_above_valence_edge_in_hse06_ev": {"mean": 1.0, "standard_deviation": 0.14, "sites": 6}, "cells_found_to_trap_one_electron_stably_with_nothing_added_in_hse06": "5 of 5", "level_of_that_electron_above_valence_edge_in_hse06_ev": {"mean": 5.04, "standard_deviation": 0.13, "sites": 5}}, "run_times": ["a batch of r²SCAN relaxations in our DFT code, 105 runs (108 atoms): 16 to 600 s each on 16 vCPUs (AMD EPYC, Intel Xeon).", "a batch of HSE06 relaxations in our DFT code, 45 runs (108 atoms): 60 to 1,487 s each on 16 vCPUs (AMD EPYC, Intel Xeon).", "a batch of HSE06 single points in our DFT code, 6 runs (108 atoms): 46 to 176 s each on 16 vCPUs (AMD EPYC).", "a further HSE06 relaxation in our DFT code, 5 runs (108 atoms): 112 to 751 s each on 16 vCPUs (Intel Xeon).", "a further HSE06 single point in our DFT code (108 atoms): 143 s on 16 vCPUs (Intel Xeon)."]}